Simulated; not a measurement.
{"step": "W(CO)2* → W(CO)* + CO*", "face": "W(110)", "about": "Part of a network of reactions for the thermal atomic layer deposition of W on itself. The slab was cut from the crystal at rev-vdW-DF2's lattice (a = 3.172 Å), and is 6.7 Å thick, with its lowest 50% of atoms held. In rev-vdW-DF2's tests of this slab with Cl, CO and an adatom, a finer k-mesh than the energies' moved an energy of adsorption by up to 0.04 eV (2.1%), a wider cell (where the site was the same) by 0.010 eV (0.5%), and more held layers by 0.02 eV (0.8%), where the percentages are of those energies' mean size.", "method": "Plane-wave PAW DFT in our DFT code. rev-vdW-DF2 made the structures and vibrations, from starts that learned potentials proposed, and r²SCAN+rVV10, optB88-vdW and RPBE are single points on those structures. optB88-vdW is close kin to rev-vdW-DF2, so their agreement shows little, and RPBE has no dispersion, so it binds large fragments too weakly. A star marks what is adsorbed. Each fragment is alone in its cell on a clean face, where a film that grows is crowded and rough. Energies are electronic, with no zero-point energy unless they say so. The slab is W64, with its lowest 32 atoms held, in a cell of 1.14 nm² by 22.5 Å, with a dipole correction. Its k-mesh is 3×3 for structures and 3×3 for energies, which are extrapolated from a Gaussian smearing of 0.2 eV. Each energy had a search for lower electronic states. rev-vdW-DF2's also tested for a magnet, and the other methods have spin only where it found one. Wavenumbers are with the slab held still, so by the reduced mass the stretch of a bond to one of its atoms is too low, by up to about half where that atom is much the lighter. Reactants and products are each at their lowest found, and apart, from runs that aren't among those timed here. Atoms count as bonded within 1.22 times the sum of their covalent radii plus 0.1 Å, and hollows of different stacking aren't told apart.", "search": "The learned potential PET-MAD began 18 scans and 40 guesses with the bonds half made, and refined the lowest, which it also tried at 24 other places. Another learned potential climbed from 32 copies of the lowest tops. DFT tried 2 of the lowest paths, and a lower one may exist. Moves between sites and conformers are taken to be faster than the step. One calculator jumped between all these structures, which is the likely cause of any warning on its trajectory's energy.", "known_errors": ["Against 15 barriers of small molecules on Ru, Rh, Ir and NiAl, derived from measurements (three are those of functionals that match molecular beams, one of them RPBE), the mean absolute error was 0.41 eV (46% of the mean size) in rev-vdW-DF2, 0.50 (55%) in r²SCAN+rVV10, 0.35 (39%) in optB88-vdW and 0.16 (18%) in RPBE. On average rev-vdW-DF2 put the 7 from the gas 0.56 eV (77%) too low, the 5 splittings on the surface 0.29 eV (31%) too low and the 3 recombinations 0.28 eV (22%) too high. In rev-vdW-DF2, 29 differences between them of over 0.2 eV (0.87 on average) were 58% off, and 86% had the right sign. So rev-vdW-DF2 missed our pass mark (0.2 eV and 25%, with differences under 50% off and 85% right in sign). RPBE met it. Trends between faces are barely tested. No measured case had a halogen, a precursor or a large ligand, or was on Mo or a silicide.", "In all 26 whole reactions that were checked against tabulated enthalpies (of metal halides, carbonyls and RuO₄), all four methods put the way from the gaseous precursor to the film too far uphill, by a mean 1.6 to 1.9 eV a molecule (47% to 57% of the mean size). Their spread doesn't show this error, and how it's shared among the steps is unknown.", "A random 162 steps were searched again on PET-MAD alone, about three times as hard and from another seed. In rev-vdW-DF2 its top was over 0.1 eV lower (about 14% of a typical barrier) in 24, and that much higher in 11. Only 10 of the lower ones were converged saddles that lead to the products, and those were at most 0.5 eV lower.", "As a test of the program alone, VASP made r²SCAN+rVV10 single points on the same structures for 1099 steps of smaller fragments without spin. Its barriers differed from our DFT code's by a mean 0.004 eV (0.6% of their mean size), and by at most 0.03."], "outcome": "The top is a saddle that was converged on DFT's forces, with a negative curvature along its mode. DFT relaxations from its two sides gave the structures before and after it. Those could stop at 0.05 eV/Å, so either may be a shelf and no true minimum.", "top_above_the_reactants_eV": {"rev-vdW-DF2": 1.13, "r²SCAN+rVV10": 1.29, "optB88-vdW": 1.05, "RPBE": 0.9, "range": "0.39 eV, 36% of their mean size (0.24 eV without RPBE)"}, "reaction_energy_eV": {"r²SCAN+rVV10": 0.82, "optB88-vdW": 0.79, "RPBE": 0.59, "signs": "agree"}, "rates": {"about": "By transition-state theory, at kT/h over the highest in free energy of the top and the two sides, with no tunnelling, diffusion or count of equivalent paths. Where two fragments meet, a constant is per site, and is to be multiplied by both coverages. The adsorbate's atoms vibrate harmonically on a rigid slab, with imaginary modes and those under 50 cm⁻¹ raised to that, which understates the entropy of what is loosely bound.", "°C": [200, 300, 400], "forward": {"rev-vdW-DF2_zero_point_change_to_the_top_eV": 0.02, "rev-vdW-DF2_prefactor_over_the_top_at_300_°C_per_s": "1.4e+13", "log10_rate_constant_per_s": {"rev-vdW-DF2": [0.8, 3.0, 4.5], "r²SCAN+rVV10": [-0.9, 1.6, 3.3], "optB88-vdW": [1.7, 3.7, 5.2], "RPBE": [3.3, 5.1, 6.3], "range": [4.2, 3.5, 3.0], "range_without_RPBE": [2.6, 2.1, 1.9]}}, "backward": {"rev-vdW-DF2_zero_point_change_to_the_top_eV": -0.01, "rev-vdW-DF2_prefactor_over_the_top_at_300_°C_per_s": "2.7e+12", "log10_rate_constant_per_s": {"rev-vdW-DF2": [9.6, 10.1, 10.5], "r²SCAN+rVV10": [7.4, 8.3, 8.9], "optB88-vdW": [9.8, 10.2, 10.6], "RPBE": [9.2, 9.8, 10.2], "range": [2.4, 1.9, 1.7], "range_without_RPBE": [2.4, 1.9, 1.7]}}}, "in_rev-vdW-DF2": {"apart": {"W(CO)2*": "W to 4 W; C to 3 W (×2); O to 1 W", "W(CO)*": "W to 4 W; C to 1 W", "CO*": "C to 2 W; O to 1 W"}, "along_the_path": {"before": {"eV_against_the_top_on_the_structures_mesh": -1.11, "parting_W1–C2_Å": 2.46, "bonded": "W to 4 W; C to 3 W (×2); O to 1 W"}, "top": {"eV_against_the_top_on_the_structures_mesh": 0.0, "parting_W1–C2_Å": 4.02, "bonded": "W to 4 W; C to 1 W; C to 3 W; O to 1 W"}, "after": {"eV_against_the_top_on_the_structures_mesh": -0.06, "parting_W1–C2_Å": 4.49, "bonded": "W to 4 W; C to 1 W; C to 3 W; O to 1 W"}}, "at_the_top": {"bonds_to_the_slab_Å": {"W1–W(s)": [2.47, 2.52, 2.94, 2.96], "C2–W(s)": [2.04], "C4–W(s)": [2.15, 2.31, 2.31], "O5–W(s)": [2.05]}, "own_bonds_Å": {"C2–O3": 1.16, "W1–C4": 2.07, "C4–O5": 1.34}, "bader_charge_e": -1.49, "bader_charges_e": {"W1": 0.24, "C2": 0.7, "O3": -1.12, "C4": -0.28, "O5": -1.03}, "work_function_eV": {"clean": 5.02, "with_it": 4.89}, "d_band_centre_of_the_bonded_atoms_when_clean_eV": 0.0, "largest_move_of_a_slab_atom_Å": 0.19, "wavenumbers_cm-1": "26i 30 67 109 164 179 333 366 376 394 398 411 472 1081 1914", "structure_Å": "W1 0.00 0.00 1.94; C2 0.12 4.01 2.12; O3 0.16 4.02 3.28; C4 0.55 -1.96 1.56; O5 0.36 -3.16 2.13; W(s) -0.95 -1.18 0.00; W(s) -1.81 1.38 0.05; W(s) 1.91 -1.22 0.07; W(s) 0.97 1.36 0.05; W(s) 0.06 3.98 0.09; W(s) 0.06 -3.75 0.19"}}, "run_times": ["a search for a fragment's poses with the learned potential PET-MAD (69 atoms): 353 s on 16 vCPUs (AMD EPYC).", "a search for a step's saddles with the learned potential PET-MAD (69 atoms): 260 s on 16 vCPUs (AMD EPYC).", "rev-vdW-DF2 search for a saddle and its ends in our DFT code, with the learned potential PET-MAD choosing the steps (69 atoms): 2,563 s on 16 vCPUs (AMD EPYC).", "rev-vdW-DF2 relaxation of a slab in our DFT code (64 atoms): 78 s on 16 vCPUs (Intel Xeon).", "rev-vdW-DF2 single point on a slab in our DFT code, with a search for lower electronic states, 3 runs (64 to 69 atoms): 35 to 689 s each on 16 vCPUs (AMD EPYC, Intel Xeon).", "r²SCAN+rVV10 single point on a slab in our DFT code, with a search for lower electronic states, 2 runs (64 to 69 atoms): 182 to 196 s each on 16 vCPUs (Intel Xeon).", "optB88-vdW single point on a slab in our DFT code, with a search for lower electronic states, 2 runs (64 to 69 atoms): 75 to 202 s each on 16 vCPUs (AMD EPYC, Intel Xeon).", "RPBE single point on a slab in our DFT code, with a search for lower electronic states, 2 runs (64 to 69 atoms): 36 to 38 s each on 16 vCPUs (AMD EPYC).", "searches for saddles and their ends with a learned potential, and not DFT (69 atoms): 22 s on one shared H100.", "rev-vdW-DF2 force constants of an adsorbate by finite differences in our DFT code (69 atoms): 1,461 s on 16 vCPUs (Intel Xeon)."]}